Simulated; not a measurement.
{"fragment": "Ru(EtCp)2", "formula": "RuC14H18", "covered_by": "(EtCp)*, 3 in the cell, or 1.9 a nm²", "abbreviations": {"EtCp": "ethylcyclopentadienyl, C7H9"}, "face": "RuAl(100)", "about": "Part of a network of reactions for the thermal atomic layer deposition of RuAl on itself. The slab was cut from the crystal at rev-vdW-DF2's lattice (a = 2.993 Å), and is 8.8 Å thick, with its lowest 57% of atoms held and Al outermost. In rev-vdW-DF2 it had the lowest surface energy of 8 endings of 5 low-index faces that aren't polar, each in its smallest cell, at chemical potentials midway between those of the film's equilibria with its two neighbouring solids. In rev-vdW-DF2's tests of this slab with Cl, CO and an adatom, a finer k-mesh than the energies' moved an energy of adsorption by up to 0.02 eV (0.9%), a wider cell (where the site was the same) by 0.02 eV (0.9%), and more held layers by 0.02 eV (1.2%), where the percentages are of those energies' mean size.", "method": "Plane-wave PAW DFT in our DFT code. rev-vdW-DF2 made the structures and vibrations, from starts that learned potentials proposed, and r²SCAN+rVV10, optB88-vdW and RPBE are single points on those structures. optB88-vdW is close kin to rev-vdW-DF2, so their agreement shows little. RPBE has no dispersion, so it binds large fragments too weakly, to the slab and to each other. A star marks what is adsorbed. Energies are electronic, with no zero-point energy unless they say so. PET-MAD ran with D3 dispersion. The slab is Al72Ru54, with its lowest 72 atoms held, in a cell of 1.61 nm² by 32.5 Å, with a dipole correction. Its k-mesh is 2×2 shifted for structures and 3×3 for energies, which are extrapolated from a Gaussian smearing of 0.2 eV. Each energy had a search for lower electronic states. rev-vdW-DF2's also tested for a magnet, and the other methods have spin only where it found one. In a bond or a structure the slab's atoms are marked (s) and the layer's (l), and z is from the slab's highest atom under the layer alone. Atoms count as bonded within 1.22 times the sum of their covalent radii plus 0.1 Å, and hollows of different stacking aren't told apart. Wavenumbers are with the slab held still, so by the reduced mass the stretch of a bond to one of its atoms is too low, by up to about half where that atom is much the lighter. The layer is held still too, so the stretch of a heavy atom's bond to one of its light atoms can be several times too low. The layer's copies are spectators, and whatever the equation names is added to them. Every structure has that same count, which stay whole on the slab but are arranged anew, and its energy is taken against the layer alone, as its own search arranged it, which needn't be the lowest way. What is added can squeeze the spectators into the rest of a small cell, which can cost more than on a wide face at this coverage. Only a metal atom that is added, bare or in a complex, may bond to spectators, and not if one of its ligands is their like. Any other bond to one counts as another species, and so as another step. Whether such a layer would form, or last at a process's temperature, isn't tested here.", "the_layer_alone_in_rev-vdW-DF2": {"copies_by_their_bonds": {"C to 1 Al": 3}}, "known_errors": ["Against 9 binding energies of H, O and small molecules on Ru, Rh and Ir, derived from measurements, the mean absolute error was 0.33 eV (29% of the mean size) in rev-vdW-DF2, 0.49 (43%) in r²SCAN+rVV10, 0.33 (29%) in optB88-vdW and 0.29 (25%) in RPBE. In rev-vdW-DF2, all of them were too strong. RPBE's error is mostly that of NH₃ and two alkanes, which it binds too weakly or not at all. In rev-vdW-DF2, 7 differences between them of over 0.2 eV (0.61 on average) were 25% off, and 100% had the right sign. So rev-vdW-DF2 missed our pass mark (0.2 eV and 25%, with differences under 50% off and 85% right in sign). Trends between faces are barely tested. No measured case had a halogen, a precursor or a large ligand, or was on Mo or a compound.", "In all 26 whole reactions that were checked against tabulated enthalpies (of metal halides, carbonyls and RuO₄), all four methods put the way from the gaseous precursor to the film too far uphill, by a mean 1.6 to 1.9 eV a molecule (47% to 57% of the mean size). Their spread doesn't show this error, and how it's shared among the steps is unknown.", "That check is of clean faces. Among spectators only two values were checked, water's binding among O on Ru and CO's barrier to burning among O on Rh (with 0.44 of a layer, against the measured 0.5), and the mean absolute error was 0.18 eV (20% of the mean size) in rev-vdW-DF2, 0.33 (37%) in r²SCAN+rVV10, 0.18 (21%) in optB88-vdW and 0.27 (30%) in RPBE. These are too few for a pass.", "A lower arrangement may exist. A fragment that is no step's reactant has seldom had such a start.", "Of 161 random states and tops on covered faces, a search twice as long from another seed found one lower by over 0.1 eV for 29 (18%), by 1.12 eV at most, and only a higher one for 25. It found one for 1 of the 2 that had none.", "In 14 random cases with no spin in the narrower cells, VASP's r²SCAN+rVV10 gave the saddles' heights over their two ends within 0.008 eV of this program's on average (1.0% of their mean size), and 0.04 eV at worst."], "search": "The learned potential PET-MAD relaxed 56 starts, and then 32 changes to the lowest. The starts brought the free molecule down onto the layer or into a hole in it, or took its poses from the clean face, so a lower form may lie behind a barrier. Another learned potential relaxed the lowest again. DFT relaxed 6 of the proposed structures.", "reaction": "Ru(EtCp)2(g) → Ru(EtCp)2*", "its_energy_eV": {"covered": {"rev-vdW-DF2": -0.89, "r²SCAN+rVV10": -0.94, "optB88-vdW": -1.16, "RPBE": 0.5, "range": "1.66 eV, 190% of their mean size (0.27 eV without RPBE)", "signs": "differ, but only by RPBE's"}, "clean": {"rev-vdW-DF2": -0.75, "r²SCAN+rVV10": -0.79, "optB88-vdW": -0.88, "RPBE": 0.29}}, "rise_from_the_clean_face_eV": {"rev-vdW-DF2": -0.15, "r²SCAN+rVV10": -0.15, "optB88-vdW": -0.29, "RPBE": 0.21, "range": "0.50 eV, 250% of their mean size (0.14 eV without RPBE)", "signs": "differ, but only by RPBE's"}, "in_rev-vdW-DF2": {"bonded": "it lies clear of the slab", "bonded_on_the_clean_face": "no bond to the slab", "bonds_to_the_slab_Å": "none, and the nearest contact is 2.83 Å", "own_bonds_Å": {"C2–C6": 1.53, "Ru1–C9": 2.19, "C6–C9": 1.5, "Ru1–C10": 2.18, "C9–C10": 1.44, "Ru1–C12": 2.19, "C10–C12": 1.43, "Ru1–C14": 2.18, "C12–C14": 1.44, "Ru1–C16": 2.19, "C9–C16": 1.44, "C14–C16": 1.44, "C18–C22": 1.53, "Ru1–C25": 2.19, "C22–C25": 1.5, "Ru1–C26": 2.19, "C25–C26": 1.44, "Ru1–C28": 2.19, "C26–C28": 1.43, "Ru1–C30": 2.19, "C28–C30": 1.43, "Ru1–C32": 2.18, "C25–C32": 1.44, "C30–C32": 1.43}, "bader_charge_e": -0.06, "bader_charges_e": {"Ru1": 0.6, "C2": 0.03, "C6": 0.07, "C9": -0.08, "C10": -0.12, "C12": -0.13, "C14": -0.15, "C16": -0.13, "C18": 0.04, "C22": 0.08, "C25": -0.09, "C26": -0.12, "C28": -0.11, "C30": -0.11, "C32": -0.12}, "work_function_eV": {"the_layer_alone": 3.45, "with_it": 3.25}, "wavenumbers_cm-1": "25 27 37 40 41 50 59 73 92 108 126 174 180 223 228 259 268 339 361 385 391 408 424 451 462 572 579 590 598 620 622 768 769 786 789 796 809 812 823 830 843 855 874 881 894 966 967 1001 1009 1024 1030 1033 1041 1044 1044 1061 1063 1184 1190 1208 1216 1248 1250 1298 1302 1338 1347 1354 1359 1361 1369 1374 1383 1424 1426 1442 1443 1448 1452 1457 1460 2903 2906 2939 2947 2948 2951 3000 3010 3010 3016 3090 3109 3116 3123 3124 3128 3137 3147", "to_the_nearest_spectators_Å": ["H13–H(l) 2.15", "H15–H(l) 2.24", "C10–H(l) 2.61"], "structure_Å": "Ru1 0.00 0.00 5.07; C2 -0.23 3.80 5.91; H3 0.51 3.16 6.43; H4 -0.53 4.60 6.60; H5 0.27 4.27 5.06; C6 -1.44 2.98 5.47; H7 -1.98 2.59 6.36; H8 -2.16 3.63 4.95; C9 -1.12 1.82 4.57; C10 -1.95 0.67 4.35; H11 -2.90 0.48 4.85; C12 -1.34 -0.16 3.35; H13 -1.73 -1.09 2.96; C14 -0.12 0.48 2.95; H15 0.58 0.08 2.21; C16 0.02 1.70 3.69; H17 0.84 2.41 3.61; C18 -2.40 -0.77 7.99; H19 -2.67 -0.05 7.21; H20 -3.32 -1.24 8.37; H21 -1.94 -0.22 8.82; C22 -1.45 -1.83 7.43; H23 -1.96 -2.43 6.66; H24 -1.18 -2.54 8.24; C25 -0.18 -1.28 6.83; C26 0.63 -1.94 5.85; H27 0.41 -2.90 5.38; C28 1.80 -1.14 5.61; H29 2.61 -1.37 4.92; C30 1.71 0.02 6.43; H31 2.44 0.83 6.48; C32 0.49 -0.06 7.19; H33 0.15 0.67 7.92; H(l) -1.31 -3.16 3.37; H(l) 2.75 0.52 2.56; H(l) -3.30 1.93 2.51"}, "run_times": ["a search for a fragment's layers with the learned potential PET-MAD (302 atoms): 15,722 s on 16 vCPUs (Intel Xeon).", "anneals by molecular dynamics, and relaxations with a learned potential, and not DFT (174 atoms): 101 s on one shared H100.", "relaxations with a learned potential, and not DFT, 2 runs (174 to 207 atoms): 2 to 3 s each on one shared H100.", "rev-vdW-DF2 relaxation of a slab in our DFT code, 11 runs (174 to 207 atoms): 283 to 3,919 s each on 16 vCPUs (AMD EPYC, Intel Xeon).", "rev-vdW-DF2 single point on a slab in our DFT code, with a search for lower electronic states, 2 runs (174 atoms): 64 to 682 s each on 16 vCPUs (AMD EPYC, Intel Xeon).", "a search for a fragment's poses with the learned potential PET-MAD (159 atoms): 1,028 s on 16 vCPUs (AMD EPYC).", "a search for a fragment's poses among spectators with the learned potential PET-MAD (207 atoms): 1,853 s on 16 vCPUs (Intel Xeon).", "a run of our DFT code that needed more memory (174 atoms): 230 s on 16 vCPUs (AMD EPYC).", "rev-vdW-DF2 single point on a slab in our DFT code, with a search for lower electronic states, 2 runs (174 to 207 atoms): 212 to 296 s each on 32 vCPUs (AMD EPYC, Intel Xeon).", "r²SCAN+rVV10 single point on a slab in our DFT code, with a search for lower electronic states (174 atoms): 1,411 s on 16 vCPUs (Intel Xeon).", "optB88-vdW single point on a slab in our DFT code, with a search for lower electronic states (174 atoms): 338 s on 16 vCPUs (Intel Xeon).", "RPBE single point on a slab in our DFT code, with a search for lower electronic states (174 atoms): 130 s on 16 vCPUs (Intel Xeon).", "rev-vdW-DF2 force constants of an adsorbate by finite differences in our DFT code, 6 runs (207 atoms): 1,350 to 1,874 s each on 16 vCPUs (AMD EPYC, Intel Xeon).", "r²SCAN+rVV10 single point on a slab in our DFT code, with a search for lower electronic states (207 atoms): 191 s on 32 vCPUs (AMD EPYC).", "optB88-vdW single point on a slab in our DFT code, with a search for lower electronic states (207 atoms): 205 s on 32 vCPUs (AMD EPYC).", "RPBE single point on a slab in our DFT code, with a search for lower electronic states (207 atoms): 58 s on 32 vCPUs (AMD EPYC)."]}